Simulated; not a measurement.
{"material": "amorphous Ta₀.₈Ti₀.₂O₂.₄ on GaN", "family": "amorphous insulators on GaN and silicon carbide", "design": {"channel": "GaN", "host": "Ta", "guest": "Ti", "share": 0.2, "nitrogen": 0}, "what": "one cell of amorphous Ta₀.₈Ti₀.₂O₂.₄", "formula": "Ta24Ti6O72", "method": "Quenched from the melt with the learned potential PET-MAD, which also gave the vibrations, and relaxed with its cell in r²SCAN (our DFT code). The gap with vibrations is from one snapshot, so its difference from the gap at rest is noisy. A gap is at Γ. It passes over one filled level for every 20 anions, and up to as many empty ones that are spread over fewer than ten atoms. The optical permittivity is from r²SCAN in VASP.", "check_against_measurements": {"summary": "Barriers for holes were compared with 18 photoemission values from three groups, mostly of simple oxides on GaN. A change of insulator within one group's values was 0.63 eV off, against 1.03 eV for predicting no change, but among the metal oxides alone it was hardly better than predicting no change. Barriers for electrons failed the same check (1.6 eV off, no better than no change), and oxynitrides, the interface's own dipole and the other properties are unchecked.", "properties": {"barrier for holes": {"bar": "missed, with an error in a change of 0.63 eV, where 0.5 was allowed and predicting no change gives 1.03", "least_change_taken_as_resolved": "0.65 eV"}}, "failed": {"barrier for electrons": "an error in a change of 1.63 eV, against a bar of 0.50 and 1.60 for predicting no change"}}, "known_limit": "Against 12 measured cases on GaN and SiC, ten of this method's conduction edges were within about 0.8 eV, as often high as low. MgO's was about 3 eV too low, and that of an oxide of Al and Ti 1.5 eV too high. So a change in the barrier for electrons between insulators was no better than predicting none.", "caveats": ["By our own rule, a cell is partly crystallised if its cations' strongest Bragg peak is over half a perfect crystal's. Glassy ones have 0.15 to 0.4 of it, and some lie between.", "The hybrid's gaps of these glasses can miss those of real films by about 2 eV either way. Silica's is 9.9 eV against a measured 8.9 (Afanas'ev and Stesmans, 2000), and MgO's barriers on GaN are 2.3 eV for holes and 0.1 for electrons, against a measured 1.2 and 2.8 (Supardan and colleagues, 2019)."], "quench_ps": 14.1, "partly_crystallised": false, "density_g_cm3": 6.189, "optical_permittivity_zz": 3.934, "gap_ev": {"r2scan": 3.683, "hse06": 4.605, "dielectric_dependent_pbe0": 5.41, "dielectric_dependent_pbe0_with_vibrations": 5.107}, "cations": {"Ta": {"anions_around": 5.625, "median_bond_angstrom": 1.947}, "Ti": {"anions_around": 4.833, "median_bond_angstrom": 1.857}}, "largest_force_left_ev_angstrom": 0.04, "structure_from_learned_potential": {"lattice_angstrom": [[11.609, 0.0, 0.0], [0.0, 11.609, 0.0], [0.0, 0.0, 11.609]], "sites_fractional": [["O", 0.0081, 0.8032, 0.5026], ["O", 0.0545, 0.8478, 0.0179], ["O", 0.5207, 0.5163, 0.9986], ["O", 0.5743, 0.341, 0.1613], ["Ta", 0.4086, 0.8336, 0.4321], ["Ti", 0.0348, 0.5489, 0.2736], ["O", 0.3162, 0.366, 0.638], ["Ta", 0.3732, 0.2444, 0.5473], ["O", 0.1449, 0.6384, 0.618], ["O", 0.7054, 0.3856, 0.9313], ["Ta", 0.7796, 0.2261, 0.9139], ["O", 0.4538, 0.019, 0.7973], ["O", 0.8964, 0.9779, 0.6137], ["O", 0.3252, 0.5488, 0.5021], ["O", 0.7374, 0.192, 0.6779], ["Ta", 0.9082, 0.9618, 0.7756], ["Ta", 0.5289, 0.2924, 0.325], ["Ta", 0.6796, 0.7839, 0.7998], ["O", 0.0326, 0.1819, 0.69], ["Ta", 0.956, 0.7012, 0.9611], ["O", 0.0185, 0.6476, 0.1112], ["O", 0.0658, 0.9777, 0.7909], ["O", 0.4863, 0.0486, 0.0293], ["Ta", 0.5103, 0.0123, 0.1869], ["O", 0.71, 0.725, 0.2863], ["O", 0.4179, 0.1863, 0.3961], ["O", 0.2188, 0.4979, 0.7542], ["O", 0.858, 0.789, 0.0956], ["O", 0.6495, 0.9237, 0.1423], ["O", 0.4004, 0.2693, 0.9855], ["O", 0.3375, 0.7217, 0.6817], ["O", 0.8589, 0.0803, 0.8645], ["O", 0.5694, 0.1416, 0.2499], ["Ta", 0.7266, 0.5652, 0.3036], ["O", 0.3732, 0.3369, 0.2321], ["O", 0.49, 0.8959, 0.3076], ["O", 0.6859, 0.7361, 0.9607], ["O", 0.8579, 0.5782, 0.9404], ["O", 0.1331, 0.9235, 0.2063], ["O", 0.4859, 0.1893, 0.6486], ["O", 0.1209, 0.4301, 0.2249], ["Ta", 0.7464, 0.1563, 0.5072], ["Ta", 0.6918, 0.537, 0.9573], ["Ta", 0.2254, 0.6518, 0.78], ["O", 0.0911, 0.544, 0.4269], ["O", 0.3032, 0.9701, 0.4175], ["O", 0.4607, 0.885, 0.577], ["Ti", 0.4748, 0.5392, 0.4706], ["O", 0.8804, 0.2519, 0.5266], ["Ta", 0.7176, 0.5689, 0.6272], ["Ti", 0.2121, 0.8819, 0.9926], ["O", 0.563, 0.5338, 0.6009], ["O", 0.073, 0.7104, 0.301], ["O", 0.3409, 0.6258, 0.899], ["O", 0.6695, 0.5936, 0.8015], ["O", 0.9181, 0.88, 0.2993], ["O", 0.7419, 0.7306, 0.655], ["O", 0.2635, 0.1621, 0.8147], ["Ta", 0.3822, 0.8741, 0.7221], ["Ta", 0.9464, 0.9479, 0.4509], ["O", 0.8815, 0.5145, 0.2817], ["O", 0.0752, 0.027, 0.4159], ["O", 0.0804, 0.6729, 0.8631], ["Ta", 0.3946, 0.6524, 0.0478], ["O", 0.2667, 0.026, 0.9875], ["O", 0.0515, 0.4064, 0.624], ["O", 0.8158, 0.4486, 0.6608], ["O", 0.8203, 0.0502, 0.411], ["Ta", 0.4457, 0.3869, 0.0826], ["O", 0.4874, 0.689, 0.4186], ["O", 0.2414, 0.1519, 0.5713], ["O", 0.1752, 0.1865, 0.2731], ["O", 0.2608, 0.7596, 0.4307], ["O", 0.4613, 0.3735, 0.4603], ["O", 0.3457, 0.0336, 0.2047], ["O", 0.8746, 0.8122, 0.8461], ["Ti", 0.1227, 0.7013, 0.4703], ["O", 0.2216, 0.3499, 0.4467], ["O", 0.6985, 0.9456, 0.7684], ["Ta", 0.1998, 0.469, 0.5816], ["O", 0.6279, 0.164, 0.8667], ["Ti", 0.3851, 0.1111, 0.9265], ["O", 0.6384, 0.0451, 0.5629], ["O", 0.292, 0.7745, 0.0812], ["O", 0.2527, 0.954, 0.6698], ["O", 0.5249, 0.7248, 0.1129], ["O", 0.5235, 0.7966, 0.7956], ["Ta", 0.2152, 0.0306, 0.3012], ["Ta", 0.6881, 0.7709, 0.1272], ["Ti", 0.2214, 0.3316, 0.2952], ["Ta", 0.604, 0.0917, 0.7209], ["O", 0.2643, 0.8302, 0.8566], ["Ta", 0.9297, 0.3143, 0.67], ["O", 0.7535, 0.5807, 0.4666], ["O", 0.588, 0.4809, 0.3322], ["O", 0.6623, 0.2608, 0.4167], ["O", 0.8072, 0.2113, 0.0594], ["O", 0.3444, 0.5227, 0.1258], ["Ta", 0.0103, 0.8113, 0.1868], ["O", 0.71, 0.5775, 0.1254], ["Ta", 0.1701, 0.0957, 0.709], ["O", 0.8999, 0.3092, 0.8306]]}, "structure_after_r2scan": {"lattice_angstrom": [[11.367, 0.005, 0.064], [0.005, 11.828, 0.074], [0.064, 0.074, 11.538]], "sites_fractional": [["O", 0.0035, 0.7968, 0.503], ["O", 0.055, 0.8484, 0.0175], ["O", 0.5181, 0.516, 0.9996], ["O", 0.571, 0.3405, 0.1582], ["Ta", 0.4142, 0.8317, 0.4314], ["Ti", 0.0364, 0.5497, 0.2723], ["O", 0.311, 0.3648, 0.639], ["Ta", 0.3729, 0.2473, 0.5499], ["O", 0.1408, 0.6355, 0.6186], ["O", 0.7082, 0.3858, 0.9395], ["Ta", 0.7811, 0.2264, 0.9223], ["O", 0.4603, 0.0192, 0.793], ["O", 0.9001, 0.9757, 0.617], ["O", 0.3218, 0.5469, 0.4973], ["O", 0.7527, 0.1938, 0.6733], ["Ta", 0.9063, 0.9651, 0.7811], ["Ta", 0.5278, 0.2928, 0.3229], ["Ta", 0.683, 0.785, 0.7992], ["O", 0.0263, 0.1786, 0.6908], ["Ta", 0.9564, 0.7013, 0.9631], ["O", 0.023, 0.648, 0.11], ["O", 0.0677, 0.9793, 0.7974], ["O", 0.4941, 0.0521, 0.0267], ["Ta", 0.5163, 0.0157, 0.186], ["O", 0.7085, 0.7244, 0.286], ["O", 0.4147, 0.1896, 0.3964], ["O", 0.2241, 0.5013, 0.7535], ["O", 0.8594, 0.7858, 0.0961], ["O", 0.6533, 0.9224, 0.1364], ["O", 0.3952, 0.2679, 0.9871], ["O", 0.3373, 0.7282, 0.6739], ["O", 0.8568, 0.0801, 0.8733], ["O", 0.5725, 0.1427, 0.2508], ["Ta", 0.7234, 0.5668, 0.3038], ["O", 0.3673, 0.3383, 0.2331], ["O", 0.4962, 0.8959, 0.3054], ["O", 0.6869, 0.7345, 0.9602], ["O", 0.8614, 0.5783, 0.9385], ["O", 0.1355, 0.9233, 0.2081], ["O", 0.4892, 0.195, 0.6518], ["O", 0.1166, 0.4272, 0.2261], ["Ta", 0.7547, 0.1623, 0.5002], ["Ta", 0.6927, 0.5351, 0.9598], ["Ta", 0.2277, 0.653, 0.7746], ["O", 0.0897, 0.5449, 0.4274], ["O", 0.3078, 0.9675, 0.4173], ["O", 0.4689, 0.8843, 0.5744], ["Ti", 0.4745, 0.538, 0.4693], ["O", 0.8896, 0.2566, 0.5145], ["Ta", 0.711, 0.5663, 0.6314], ["Ti", 0.2139, 0.8817, 0.9894], ["O", 0.5542, 0.5303, 0.6072], ["O", 0.0747, 0.7086, 0.3], ["O", 0.3453, 0.6308, 0.8943], ["O", 0.6674, 0.5935, 0.8044], ["O", 0.9167, 0.877, 0.3001], ["O", 0.7396, 0.7277, 0.6547], ["O", 0.2646, 0.1599, 0.8121], ["Ta", 0.3843, 0.8766, 0.7202], ["Ta", 0.9436, 0.942, 0.4537], ["O", 0.8809, 0.5163, 0.2838], ["O", 0.077, 0.0174, 0.4221], ["O", 0.0829, 0.6775, 0.8616], ["Ta", 0.3908, 0.649, 0.0466], ["O", 0.2716, 0.024, 0.9873], ["O", 0.0462, 0.4037, 0.6292], ["O", 0.807, 0.4433, 0.6601], ["O", 0.8239, 0.0513, 0.4083], ["Ta", 0.4389, 0.3862, 0.0812], ["O", 0.491, 0.6872, 0.42], ["O", 0.2395, 0.1534, 0.568], ["O", 0.1703, 0.1821, 0.2794], ["O", 0.2627, 0.7596, 0.429], ["O", 0.4618, 0.3728, 0.4606], ["O", 0.3495, 0.0359, 0.2039], ["O", 0.8749, 0.8151, 0.8477], ["Ti", 0.1223, 0.6994, 0.4687], ["O", 0.2158, 0.3516, 0.4485], ["O", 0.7022, 0.9463, 0.769], ["Ta", 0.194, 0.4686, 0.5831], ["O", 0.6281, 0.1713, 0.8639], ["Ti", 0.3883, 0.1128, 0.9264], ["O", 0.6425, 0.0545, 0.5631], ["O", 0.286, 0.7707, 0.0786], ["O", 0.2551, 0.9587, 0.6664], ["O", 0.5206, 0.7232, 0.1144], ["O", 0.5232, 0.7994, 0.7977], ["Ta", 0.2164, 0.0292, 0.3035], ["Ta", 0.6846, 0.7705, 0.127], ["Ti", 0.2134, 0.3265, 0.2984], ["Ta", 0.607, 0.0945, 0.721], ["O", 0.2684, 0.8324, 0.8528], ["Ta", 0.9207, 0.3085, 0.6696], ["O", 0.7441, 0.5804, 0.4683], ["O", 0.5827, 0.4812, 0.3271], ["O", 0.666, 0.2656, 0.4118], ["O", 0.8065, 0.21, 0.0687], ["O", 0.3343, 0.5208, 0.1218], ["Ta", 0.0125, 0.8115, 0.1879], ["O", 0.7094, 0.5784, 0.1258], ["Ta", 0.1689, 0.0956, 0.7079], ["O", 0.9004, 0.3068, 0.834]]}, "run_times": ["r²SCAN and HSE06 on the channel's crystal in our DFT code (4 atoms): 11 s on 16 vCPUs (Intel Xeon).", "melt, quench and vibrations of the glass with PET-MAD, 6 runs (102 atoms): 1,696 to 1,771 s each on 4 vCPUs (AMD EPYC).", "r²SCAN relaxation of the glass in our DFT code, 6 runs (102 atoms): 335 to 1,285 s each on 16 vCPUs (AMD EPYC, Intel Xeon).", "levels of the glass in our DFT code, once with HSE06 and twice with dielectric-dependent PBE0, 6 runs (102 atoms): 290 to 463 s each on 16 vCPUs (AMD EPYC, Intel Xeon).", "melt and quench of the insulator on the channel with PET-MAD, 10 runs (279 atoms): 1,245 to 2,553 s each on 16 vCPUs (AMD EPYC).", "r²SCAN relaxation of the stack in our DFT code, 10 runs (369 atoms): 307 to 922 s each on 16 vCPUs (AMD EPYC, Intel Xeon)."]}